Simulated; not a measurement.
{"formula": "C34H30N2NiO12", "space_group": "P-1", "property": "band gap", "method": {"name": "HSE06, without phonons or spin–orbit coupling", "program": "dft", "known_error": "In our tests on 44 magnetic insulators of 3d metals, HSE06 missed the measured gap, mostly an edge of absorption, by 0.7 eV on average, and was usually too wide."}, "notes": ["The least direct gap is taken within one spin.", "Excitations within a partly filled d shell can absorb light far below this gap.", "Coordinates of k are in the reciprocal axes of the conventional cell.", "The remaining notes are on the crystal's structure and ground state.", "r²SCAN+rVV10 can choose the wrong magnetic order, or give one to a crystal that really has none."], "caution": "The crystal's structure or ground state is in some doubt; see the notes after the results.", "structure": {"cell": {"a": 9.23, "b": 9.625, "c": 10.187, "alpha": 70.32, "beta": 63.76, "gamma": 89.06}, "sites": [["N", "2i", 0.1467, 0.1342, 0.0302], ["H", "2i", -0.0181, 0.8866, 0.3352], ["H", "2i", 0.012, 0.3069, 0.0173], ["H", "2i", 0.0507, -0.0086, 0.5913], ["H", "2i", 0.2102, 0.8444, 0.919], ["H", "2i", 0.2117, 0.9301, 0.7568], ["H", "2i", 0.2018, 0.4837, 0.0178], ["H", "2i", 0.1728, 0.8938, 0.3857], ["H", "2i", 0.2611, 0.54, 0.2635], ["H", "2i", 0.2713, 0.4196, 0.6965], ["H", "2i", 0.3012, 0.2651, 0.3387], ["H", "2i", 0.2922, -0.0268, 0.0555], ["H", "2i", 0.412, 0.6287, 0.9513], ["H", "2i", 0.4516, 0.8435, 0.6681], ["H", "2i", 0.4889, 0.6967, 0.3025], ["H", "2i", 0.5049, 0.8648, 0.9404], ["Ni", "1a", 0, 0, 0], ["C", "2i", 0.0222, 0.5982, 0.3531], ["C", "2i", 0.0645, 0.7125, 0.1936], ["C", "2i", 0.1282, 0.4219, 0.5129], ["C", "2i", 0.1224, 0.2739, 0.0232], ["C", "2i", 0.1455, 0.5196, 0.3683], ["C", "2i", 0.2298, 0.3731, 0.0217], ["C", "2i", 0.2701, 0.3507, 0.517], ["C", "2i", 0.2783, 0.0879, 0.0447], ["C", "2i", 0.3063, 0.8419, 0.491], ["C", "2i", 0.3302, 0.3597, 0.6185], ["C", "2i", 0.3507, 0.2771, 0.4136], ["C", "2i", 0.3718, 0.3275, 0.0294], ["C", "2i", 0.3913, 0.1788, 0.0463], ["C", "2i", 0.4539, 0.7767, 0.486], ["C", "2i", 0.4652, 0.2955, 0.6186], ["C", "2i", 0.4878, 0.215, 0.4111], ["C", "2i", 0.5045, 0.5746, 0.9784], ["O", "2i", 0.007, 0.1731, 0.8109], ["O", "2i", 0.0024, 0.9203, 0.4071], ["O", "2i", 0.1711, 0.6926, 0.0745], ["O", "2i", 0.2118, 0.945, 0.847], ["O", "2i", 0.2118, 0.878, 0.6011], ["O", "2i", 0.2825, 0.8579, 0.3692]], "relaxed_in": "r²SCAN+rVV10", "starting_structure": "a measured one from the Crystallography Open Database"}, "values": {"band_gap_eV": 3.29, "gap_type": "between opposite spins", "valence_top_at": "zone-boundary point k = (0.5, 0, 0)", "conduction_bottom_at": "zone-boundary point k = (0.5, 0, 0)", "least_direct_gap_eV": 3.3, "least_direct_gap_at": "zone-boundary point k = (0.5, 0, 0)"}, "ground_state": {"method": "r²SCAN+rVV10", "program": "dft", "energy_above_hull_meV_per_atom": 165, "band_gap_eV": 2.02, "magnetic_order": "ferromagnetic", "kind_of_order_is_decided_in_this_method": false}, "notes_on_the_results": {"notes": ["The valence top is in the minority spin, and the conduction bottom in the other.", "The remaining notes are on the crystal's structure and ground state.", "The magnetic order is undecided, since the lowest states are too close to rank with confidence. The spins lie 9.2 Å or more apart and hardly couple, so they would be paramagnetic at all but the lowest temperatures."]}, "run_times": {"this_property": ["HSE06 single point with band energies (79 atoms, 12 k-points, bands at 6 k-points, spin-polarised): 71 s on 32 vCPUs (AMD EPYC)."]}}